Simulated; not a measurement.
{"step": "MoH2(EtCp)2* → MoH2(EtCp)* + (EtCp)*", "covered_by": "NH*, 16 in the cell, or 9.1 a nm²", "abbreviations": {"EtCp": "ethylcyclopentadienyl, C7H9"}, "face": "Mo(110)", "about": "Part of a network of reactions for the thermal atomic layer deposition of Mo on itself. The slab was cut from the crystal at rev-vdW-DF2's lattice (a = 3.149 Å), and is 6.7 Å thick, with its lowest 50% of atoms held. In rev-vdW-DF2's tests of this slab with Cl, CO and an adatom, a finer k-mesh than the energies' moved an energy of adsorption by up to 0.03 eV (1.5%), a wider cell (where the site was the same) by 0.02 eV (0.8%), and more held layers by 0.02 eV (0.9%), where the percentages are of those energies' mean size. ", "method": "Plane-wave PAW DFT in our DFT code. rev-vdW-DF2 made the structures and vibrations, from starts that learned potentials proposed, and r²SCAN+rVV10, optB88-vdW and RPBE are single points on those structures. optB88-vdW is close kin to rev-vdW-DF2, so their agreement shows little. RPBE has no dispersion, so it binds large fragments too weakly, to the slab and to each other. A star marks what is adsorbed. Energies are electronic, with no zero-point energy unless they say so. PET-MAD ran with D3 dispersion. The slab is Mo100, with its lowest 50 atoms held, in a cell of 1.75 nm² by 27.5 Å, with a dipole correction. Its k-mesh is 2×2 shifted for structures and 3×3 for energies, which are extrapolated from a Gaussian smearing of 0.2 eV. Each energy had a search for lower electronic states. rev-vdW-DF2's also tested for a magnet, and the other methods have spin only where it found one. In a bond or a structure the slab's atoms are marked (s) and the layer's (l), and z is from the slab's highest atom under the layer alone. Atoms count as bonded within 1.22 times the sum of their covalent radii plus 0.1 Å, and hollows of different stacking aren't told apart. Wavenumbers are with the slab held still, so by the reduced mass the stretch of a bond to one of its atoms is too low, by up to about half where that atom is much the lighter. The layer is held still too, so the stretch of a heavy atom's bond to one of its light atoms can be several times too low. The layer's copies are spectators, and whatever the equation names is added to them. Every structure has that same count, which stay whole on the slab but are arranged anew, and its energy is taken against the layer alone, as its own search arranged it, which needn't be the lowest way. What is added can squeeze the spectators into the rest of a small cell, which can cost more than on a wide face at this coverage. Only a metal atom that is added, bare or in a complex, may bond to spectators, and not if one of its ligands is their like. Any other bond to one counts as another species, and so as another step. Whether such a layer would form, or last at a process's temperature, isn't tested here. Each reactant and product is at its lowest found, in a cell of its own with the whole layer. But MoH2(EtCp)2* was sought by landing the free molecule, so a lower form may lie behind a barrier. A path may pass through such a form, and the values still count from the given one.", "the_layer_alone_in_rev-vdW-DF2": {"copies_by_their_bonds": {"N to 3 Mo": 11, "N to 4 Mo": 5}}, "search": "The learned potential PET-MAD began 32 scans, tried tops in 96 further arrangements of the spectators, and refined the lowest. Another search began from a low pose of MoH2(EtCp)2* that DFT had relaxed. DFT tried only the lowest few paths, and a lower one may exist. Moves between sites, of the spectators too, are taken to be faster than the step.", "known_errors": ["Against 15 barriers of small molecules on Ru, Rh, Ir and NiAl, derived from measurements (three are those of functionals that match molecular beams, one of them RPBE), the mean absolute error was 0.41 eV (46% of the mean size) in rev-vdW-DF2, 0.50 (55%) in r²SCAN+rVV10, 0.35 (39%) in optB88-vdW and 0.16 (18%) in RPBE. On average rev-vdW-DF2 put the 7 from the gas 0.56 eV (77%) too low, the 5 splittings on the surface 0.29 eV (31%) too low and the 3 recombinations 0.28 eV (22%) too high. In rev-vdW-DF2, 29 differences between them of over 0.2 eV (0.87 on average) were 58% off, and 86% had the right sign. So rev-vdW-DF2 missed our pass mark (0.2 eV and 25%, with differences under 50% off and 85% right in sign). RPBE met it. Trends between faces are barely tested. No measured case had a halogen, a precursor or a large ligand, or was on Mo or a silicide.", "In all 26 whole reactions that were checked against tabulated enthalpies (of metal halides, carbonyls and RuO₄), all four methods put the way from the gaseous precursor to the film too far uphill, by a mean 1.6 to 1.9 eV a molecule (47% to 57% of the mean size). Their spread doesn't show this error, and how it's shared among the steps is unknown.", "That check is of clean faces. Among spectators only two values were checked, water's binding among O on Ru and CO's barrier to burning among O on Rh (with 0.44 of a layer, against the measured 0.5), and the mean absolute error was 0.18 eV (20% of the mean size) in rev-vdW-DF2, 0.33 (37%) in r²SCAN+rVV10, 0.18 (21%) in optB88-vdW and 0.27 (30%) in RPBE. These are too few for a pass.", "A lower arrangement may exist. A fragment that is no step's reactant has seldom had such a start.", "Of 161 random states and tops on covered faces, a search twice as long from another seed found one lower by over 0.1 eV for 29 (18%), by 1.12 eV at most, and only a higher one for 25. It found one for 1 of the 2 that had none.", "In 14 random cases with no spin in the narrower cells, VASP's r²SCAN+rVV10 gave the saddles' heights over their two ends within 0.008 eV of this program's on average (1.0% of their mean size), and 0.04 eV at worst."], "outcome": "The top is a saddle that was converged on DFT's forces, with a negative curvature along its mode. DFT relaxations from its two sides gave the structures before and after it. Those could stop at 0.05 eV/Å, so either may be a shelf and no true minimum.", "top_above_the_reactants_eV": {"covered": {"rev-vdW-DF2": 0.53, "r²SCAN+rVV10": 0.59, "optB88-vdW": 0.47}, "clean": {"rev-vdW-DF2": 0.36, "r²SCAN+rVV10": 0.38, "optB88-vdW": 0.28, "RPBE": 0.42}}, "top_above_the_free_molecule_eV": {"covered": {"rev-vdW-DF2": -1.88, "r²SCAN+rVV10": -2.23, "optB88-vdW": -1.82, "RPBE": 1.4, "range": "3.63 eV, 198% of their mean size (0.41 eV without RPBE)", "signs": "differ, but only by RPBE's"}, "clean": {"rev-vdW-DF2": -4.41, "r²SCAN+rVV10": -4.84, "optB88-vdW": -4.31, "RPBE": -1.75}}, "rise_of_the_top_from_the_clean_face_eV": {"rev-vdW-DF2": 2.53, "r²SCAN+rVV10": 2.61, "optB88-vdW": 2.49, "RPBE": 3.15, "range": "0.66 eV, 24% of their mean size (0.12 eV without RPBE)", "signs": "agree"}, "entrance": "PET-MAD pressed the molecule through the layer onto the slab and lifted it off in several ways, and DFT relaxed only the highest point of the lowest one or two, with the height of its centre held and springs that keep its bonds from stretching far, which can raise it. A point whose layer then moved by over 0.8 Å is passed over, so the easiest way in may be lower. It lay 3.6 Å from the slab, and at -0.33 eV against the free molecule in rev-vdW-DF2. So no clear barrier over the gas was seen, but the potential may hide one further in.", "rates": {"about": "By transition-state theory, at kT/h over the highest in free energy of the top and the two sides, with no tunnelling, diffusion or count of equivalent paths. Where two fragments meet, a constant is per site, and is to be multiplied by both coverages. The adsorbate's atoms vibrate harmonically on a rigid slab, with imaginary modes and those under 50 cm⁻¹ raised to that, which understates the entropy of what is loosely bound. They leave out the layer's own vibrations and the entropy of its arrangements. The products apart have no energy here, so no rise to them is counted.", "°C": [200, 300, 400], "forward": {"rev-vdW-DF2_zero_point_change_to_the_top_eV": -0.01, "rev-vdW-DF2_prefactor_over_the_top_at_300_°C_per_s": "1.8e+13", "log10_rate_constant_per_s": {"rev-vdW-DF2": [7.6, 8.7, 9.4], "r²SCAN+rVV10": [7.0, 8.1, 8.9], "optB88-vdW": [8.3, 9.2, 9.9], "RPBE": [8.4, 9.3, 9.9], "range": [1.4, 1.2, 1.0], "range_without_RPBE": [1.3, 1.1, 1.0]}}, "from_the_gas": {"about": "Of an ideal gas that is trapped at every collision, and then either leaves or takes this step, on 15 sites a nm². It assumes a free way to where the path begins, which may be a ready hole in the layer, so the real chance may be orders of magnitude lower.", "collisions_per_site_and_s_at_10_Pa": [4800.0, 4400.0, 4000.0], "log10_chance_per_collision_if_the_way_in_is_free": {"rev-vdW-DF2": [0.0, 0.0, 0.0], "r²SCAN+rVV10": [0.0, 0.0, 0.0], "optB88-vdW": [0.0, 0.0, 0.0], "RPBE": [-19.4, -16.9, -15.0], "range": [19.4, 16.9, 15.0], "range_without_RPBE": [0.0, 0.0, 0.0]}}}, "in_rev-vdW-DF2": {"apart": {"MoH2(EtCp)2*": "Mo to 4 Mo; C to 1 Mo (×3); C to 3 Mo; H to 1 Mo; H to 2 Mo"}, "along_the_path": {"before": {"eV_against_the_top_on_the_structures_mesh": -0.59, "parting_Mo1–C12_Å": 2.36, "bonded": "Mo to 4 Mo; C to 1 Mo (×4); C to 2 Mo; H to 1 Mo; H to 2 Mo"}, "top": {"eV_against_the_top_on_the_structures_mesh": 0.0, "parting_Mo1–C12_Å": 3.12, "bonded": "Mo to 4 Mo; C to 1 Mo (×4); H to 1 Mo; H to 2 Mo"}, "after": {"eV_against_the_top_on_the_structures_mesh": -0.92, "parting_Mo1–C12_Å": 4.34, "bonded": "Mo to 4 Mo; C to 1 Mo (×5); H to 2 Mo; H to 1 Mo"}}, "at_the_top": {"bonds_to_the_slab_Å": {"Mo1–Mo(s)": [2.44, 2.88, 2.93, 3.38], "C10–Mo(s)": [2.42], "C12–Mo(s)": [2.36], "C14–Mo(s)": [2.5], "C16–Mo(s)": [2.28], "H34–Mo(s)": [1.88], "H35–Mo(s)": [1.92, 2.15]}, "own_bonds_Å": {"C2–C6": 1.54, "C6–C9": 1.51, "C9–C10": 1.44, "C10–C12": 1.47, "C12–C14": 1.44, "C9–C16": 1.43, "C14–C16": 1.47, "C18–C22": 1.53, "Mo1–C25": 2.33, "C22–C25": 1.5, "Mo1–C26": 2.37, "C25–C26": 1.43, "Mo1–C28": 2.38, "C26–C28": 1.43, "Mo1–C30": 2.38, "C28–C30": 1.43, "Mo1–C32": 2.35, "C25–C32": 1.43, "C30–C32": 1.43, "Mo1–H34": 1.79, "Mo1–H35": 1.99}, "bader_charge_e": -1.34, "bader_charges_e": {"Mo1": 0.76, "C2": 0.03, "C6": 0.04, "C9": -0.09, "C10": -0.18, "C12": -0.17, "C14": -0.23, "C16": -0.21, "C18": 0.03, "C22": 0.07, "C25": -0.12, "C26": -0.15, "C28": -0.14, "C30": -0.14, "C32": -0.15}, "work_function_eV": {"the_layer_alone": 3.08, "with_it": 3.0}, "wavenumbers_cm-1": "86i 31 46 54 70 85 88 97 104 125 140 149 152 172 202 212 220 229 279 293 305 347 350 407 417 501 546 567 587 588 603 648 652 675 703 721 733 748 759 766 776 789 794 809 838 868 883 887 942 948 958 962 1005 1018 1028 1029 1032 1034 1043 1051 1147 1158 1177 1200 1214 1242 1250 1263 1277 1295 1298 1315 1346 1348 1352 1355 1363 1384 1398 1409 1431 1439 1443 1447 1448 1462 1606 2798 2928 2935 2941 2956 2959 2976 3002 3004 3009 3009 3030 3062 3079 3103 3114 3119 3129", "to_the_nearest_spectators_Å": ["H7–H(l) 2.01", "H23–H(l) 2.20", "H34–N(l) 2.45"], "structure_Å": "Mo1 0.00 0.00 1.96; C2 2.36 -6.61 4.26; H3 2.17 -7.60 4.72; H4 2.09 -5.83 4.99; H5 3.44 -6.53 4.06; C6 1.55 -6.46 2.96; H7 0.49 -6.64 3.18; H8 1.88 -7.25 2.26; C9 1.72 -5.09 2.35; C10 0.71 -4.07 2.31; H11 -0.21 -4.17 2.90; C12 1.41 -2.78 2.19; H13 1.10 -1.95 2.82; C14 2.81 -3.05 1.97; H15 3.57 -2.35 2.34; C16 3.00 -4.50 2.10; H17 3.94 -4.95 2.43; C18 2.97 1.08 5.51; H19 2.96 2.16 5.30; H20 2.34 0.91 6.39; H21 4.00 0.79 5.76; C22 2.45 0.30 4.30; H23 3.11 0.47 3.43; H24 2.49 -0.79 4.51; C25 1.05 0.68 3.93; C26 0.66 1.88 3.24; H27 1.35 2.62 2.82; C28 -0.76 1.91 3.16; H29 -1.36 2.70 2.70; C30 -1.27 0.76 3.82; H31 -2.32 0.51 3.96; C32 -0.16 0.01 4.30; H33 -0.21 -0.93 4.85; H34 -0.81 -1.59 1.83; H35 1.78 -0.34 1.16; Mo(s) -1.11 -1.86 0.00; Mo(s) -1.97 0.69 -0.01; Mo(s) 1.71 -2.10 -0.06; Mo(s) 0.86 0.58 -0.25; Mo(s) -0.12 -4.44 0.07; Mo(s) 2.68 -4.74 -0.15; H(l) -1.07 -6.21 1.99; H(l) 3.96 2.08 2.20; N(l) -1.96 -3.56 0.96"}}, "notes": ["In RPBE the reactant lies above the free molecule at this structure, so barriers and rates from that state mean little there."], "doubts": ["Some of these results are doubtful; see the notes after them."], "notes_on_the_results": {"doubts": ["MoH2(EtCp)2* has a ring that lies on the surface, and holds its Mo by only one carbon, so it's well on the way to splitting.", "MoH2(EtCp)2* on the clean face has a ring that lies on the slab, and holds its Mo by only one carbon, so it's well on the way to splitting.", "On PET-MAD 36 of 112 starts of MoH2(EtCp)2* on the clean face broke up, so it may split as it lands. Its state is only the lowest that stayed whole."]}, "run_times": ["a search for a fragment's layers with the learned potential PET-MAD (158 atoms): 1,638 s on 16 vCPUs (AMD EPYC).", "anneals by molecular dynamics, and relaxations with a learned potential, and not DFT (132 atoms): 91 s on one shared H100.", "relaxations with a learned potential, and not DFT (132 atoms): 2 s on one shared H100.", "rev-vdW-DF2 relaxation of a slab in our DFT code, 5 runs (132 atoms): 108 to 467 s each on 16 vCPUs (AMD EPYC, Intel Xeon).", "rev-vdW-DF2 single point on a slab in our DFT code, with a search for lower electronic states, 2 runs (132 atoms): 95 to 400 s each on 16 vCPUs (AMD EPYC).", "a search for a fragment's poses with the learned potential PET-MAD (135 atoms): 2,221 s on 16 vCPUs (Intel Xeon).", "a search for a step's saddles with the learned potential PET-MAD, 3 runs (135 to 167 atoms): 2,682 to 4,503 s each on 16 vCPUs (Intel Xeon).", "a search for a fragment's poses among spectators with the learned potential PET-MAD (167 atoms): 1,945 s on 16 vCPUs (AMD EPYC).", "rev-vdW-DF2 search for a saddle and its ends in our DFT code, with the learned potential PET-MAD choosing the steps, 2 runs (167 atoms): 2,653 to 28,489 s each on 16 vCPUs (AMD EPYC, Intel Xeon).", "a run of our DFT code that needed more memory, 2 runs (132 to 167 atoms): 400 to 1,675 s each on 16 vCPUs (AMD EPYC, Intel Xeon).", "rev-vdW-DF2 single point on a slab in our DFT code, with a search for lower electronic states, 2 runs (132 to 167 atoms): 369 to 460 s each on 32 vCPUs (AMD EPYC, Intel Xeon).", "r²SCAN+rVV10 single point on a slab in our DFT code, with a search for lower electronic states, 2 runs (132 to 167 atoms): 588 to 609 s each on 16 vCPUs (AMD EPYC, Intel Xeon).", "optB88-vdW single point on a slab in our DFT code, with a search for lower electronic states, 2 runs (132 to 167 atoms): 213 to 248 s each on 16 vCPUs (AMD EPYC, Intel Xeon).", "RPBE single point on a slab in our DFT code, with a search for lower electronic states, 2 runs (132 to 167 atoms): 140 to 188 s each on 16 vCPUs (AMD EPYC, Intel Xeon).", "rev-vdW-DF2 force constants of an adsorbate by finite differences in our DFT code, 6 runs (167 atoms): 2,294 to 5,732 s each on 16 vCPUs (Intel Xeon)."]}